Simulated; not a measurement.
{"formula": "LaAuSb", "space_group": "P3m1", "property": "plasma frequency and Fermi velocity", "method": {"name": "r²SCAN+rVV10", "program": "The DFT code and BoltzTraP2 26.3.1", "known_error": "In our tests on 28 metals, its plasma frequencies missed the measured ones by 13% in the median and were mostly too high, most of all in the magnets Fe and FeSn, at 1.7 and 2.6 times the measured."}, "notes": ["BoltzTraP2 interpolated the bands from 304 irreducible k-points. The sums over the Fermi surface are at 300 K, without spin–orbit coupling. The plasma frequency is Drude's, unscreened. All electrons are taken to have one mean free path λ, which isn't calculated. Correlations that make electrons heavier are left out."], "structure": {"cell": {"a": 4.582, "c": 4.42}, "sites": [["La", "1a", 0, 0, 0], ["Au", "1b", "1/3", "2/3", 0.3954], ["Sb", "1c", "2/3", "1/3", 0.5363]], "relaxed_in": "r²SCAN+rVV10", "starting_structure": "a calculated one from the Alexandria database"}, "values": {"plasma_frequency_eV": 3.31, "rms_fermi_velocity_1e5_m_per_s": 4.32, "resistivity_times_mean_free_path_1e-16_ohm_m2": 20.7, "lowest_plasma_frequency_eV": 3.14, "highest_plasma_frequency_eV": 3.63, "resistivity_times_mean_free_path_along_best_axis_1e-16_ohm_m2": 16.5, "resistivity_times_mean_free_path_along_worst_axis_1e-16_ohm_m2": 23.8}, "ground_state": {"method": "r²SCAN+rVV10", "program": "dft", "energy_above_hull_meV_per_atom": 66, "magnetic_order": "none"}, "notes_on_the_results": {"notes": ["The plasma frequency is 3.14 eV in the ab plane and 3.63 along c, with a root mean square of 3.31. On their own k-mesh, these sums have 0.60 states per eV and atom at the Fermi level.", "The resistivity times λ is 23.8 × 10⁻¹⁶ Ω m² in the ab plane and 16.5 along c, with a harmonic mean of 20.7.", "The remaining notes are on the crystal's structure and ground state.", "Another structure of this formula, a measured one (COD 4123309) in space group P6_3/mmc, lies 62 meV per atom below the crystal."]}, "run_times": {"this_property": ["r²SCAN+rVV10 single point with band energies, 3 runs (3 atoms, 675 k-points): from 13 s (bands at 119 k-points) to 19 s (bands at 320 k-points) on 4 vCPUs (Intel Xeon), summing to 50 s.", "BoltzTraP2, band interpolation and Boltzmann transport, 2 runs (3 atoms, 3 bands): 4 s (119 irreducible k-points) and 4 s (304 irreducible k-points) on 4 vCPUs (Intel Xeon).", "Together these used 3.9 vCPU-minutes."]}}